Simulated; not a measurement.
{"formula": "ScTi3", "space_group": "Pmmn", "property": "optical response and colour of a metal", "method": {"name": "r²SCAN", "program": "dft", "known_error": "In our tests on 21 metals, its reflectance near 633 nm missed the measured one by 4 percentage points in the median, but by 19 to 28 in copper, TiN and AuAl₂, and in an earlier test by 38 in VN."}, "notes": ["The spectrum is that of independent particles, without local fields or spin–orbit coupling. The free electrons' damping isn't calculated, but taken as 0.1 eV. The transitions between bands are smeared by 0.1 eV, and their lifetimes, which would smooth peaks and dips, are left out.", "A reflectance is a flat surface's at normal incidence, and the colour is that of its mirror reflection in daylight. They and ε are means over polarisations. The film is free-standing and has that mean ε, and the sunlight is AM1.5G. The sphere is far smaller than the wavelength, and a value for a range is a mean over photon energy.", "These are the figures of the magnetic order that is given, and can change much with that order. The plasma energy and colour can be far off if the moments are false.", "The lowest plasmon is taken as the first energy at which ε₁ rises through zero with an ε₂ under 2, or under 5 if that zero is sharp. The strongest peak of energy loss can lie far higher. Over 8 eV ε₁ often grazes zero, so the plasmon can be many eV wide, and another zero could have counted. Its energy hasn't been tested against measurement."], "caution": "The crystal's structure or ground state is in some doubt; see the notes after the results.", "values": {"unscreened_plasma_energy_of_free_electrons_eV": 2.61, "least_unscreened_plasma_energy_over_polarisations_eV": 2.39, "polarisation_of_plasmon_and_onset": "along b", "lowest_plasmon_eV": 8.73, "interband_onset_eV": null, "reflectance_percent": {"450 nm": 57, "550 nm": 57, "633 nm": 59, "650 nm": 59}, "permittivity_at_633_nm": {"ε1": -0.95, "ε2": 26}, "interband_ε2": {"0.5 eV": 52, "0.75 eV": 45, "1 eV": 33, "1.25 eV": 30, "1.5 eV": 29, "2 eV": 25, "3 eV": 15, "5 eV": 5.8}, "plasmonic_quality_−ε1/ε2_at_633_nm": 0.04, "colour_CIELAB": {"L*": 80, "a*": 0, "b*": 0, "C*": 0}, "sunlight_absorbed_by_an_opaque_piece_percent": 42, "daylight_through_a_10_nm_film_percent": 18, "width_of_hyperbolic_range_eV": 0.0, "absorption_of_a_small_sphere_in_water_um2_per_um3": {"400 to 700 nm": 13, "700 to 1350 nm": 4.1}, "mean_interband_ε2_from_800_to_2500_nm": 37}, "structure": {"origin_choice": 2, "cell": {"a": 4.751, "b": 6.068, "c": 5.266}, "sites": [["Sc", "2a", 0.25, 0.25, 0.158], ["Ti", "2b", 0.25, 0.75, 0.1889], ["Ti", "4e", 0.25, 0.0046, 0.6611]], "relaxed_in": "r²SCAN", "starting_structure": "a calculated one from the Open Quantum Materials Database"}, "ground_state": {"method": "r²SCAN", "program": "dft", "energy_above_hull_meV_per_atom": 72, "magnetic_order": "antiferromagnetic"}, "notes_on_the_results": {"notes": ["The free electrons' plasma energy is 2.61 eV (2.4 along a, 2.7 along b and 2.7 along c). The plasmon is given for light polarised along b, where the crystal conducts best. That polarisation's ε₁ first rises through zero at 0.42 eV, but with an ε₂ of 55 that is too damped to count as a plasmon. The lowest zero that is sharp, or has little loss, is the plasmon at 8.73 eV.", "Up to 8 eV, the mean ε₂ of the transitions between bands has a local peak of 6.0 at 6.9 eV. For light polarised along b, the ε₂ of the transitions between bands is already over 1 at 0.3 eV, the lowest energy that is looked at, so no onset is given. A clear window, in which it stays under 1 just above the plasmon, is looked for only where the plasmon lies under 5 eV.", "At 633 nm, by axis, ε is −6.7 + 26i along a, −1.1 + 27i along b and 4.9 + 24i along c. Depending on the polarisation, it reflects 63% along a, 59% along b and 54% along c, a contrast of 9 points.", "The absorption of a small sphere of it in water has no strong, clear peak between 0.5 and 5 eV, but rises to 77 μm² per μm³ by 5 eV. The sphere's plasmon needs ε₁ near −3.5 and a small ε₂.", "From 1.60 eV to 2.31 eV, ε₁ is negative for one polarisation and positive for another, and that is the widest of several such stretches. But to count as hyperbolic it has to be larger in size than ε₂ in both, and no such range is 0.05 eV wide. Within that stretch it comes nearest at 2.04 eV, where ε is −5.8 + 23i along a, −0.35 + 25i along b and 5.2 + 24i along c.", "The remaining notes are on the crystal's structure and ground state.", "DFT often gives a metal weak moments that the real one lacks, so this one's may not be real."]}, "run_times": {"this_property": ["r²SCAN single point with independent-particle optics (8 atoms, 588 k-points, 294-point k-mesh for the optics, 133 bands, k·p interpolation between the k-points, spin-polarised): 63 s on 16 vCPUs (AMD EPYC)."]}}